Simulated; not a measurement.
{"formula": "Y3Ga3Al", "space_group": "C2/m", "property": "orbital make-up of the electronic states", "method": {"name": "r²SCAN, with Löwdin's projections of the states", "program": "our DFT code", "known_error": "In our tests on 61 crystals, our DFT code and VASP agreed within 0.05 eV on a centre and 1 point on a share nine times in ten, but another choice of orbitals often changes a share by 10 to 60% of itself, and typically moves a centre by 0.1 eV, or by 0.3 for an early metal's d and 0.7 for a metal's p."}, "notes": ["Our DFT code projects the states on free atoms' orbitals, made orthogonal by Löwdin's method, and our own script averages over energy, so counts and shares are approximate.", "A shell's centre is the mean energy of the middle 80% of its filled states, over all its element's atoms, and its marks are the means around their 10% and 90% points. Its count includes its share of the bonds, so a formally empty shell has one too.", "Energies are from the Fermi level, and states are counted down to −17 eV. A shell may have gaps between its marks, so its centre is a mean and needn't be a level. Weight in a distant band can pull a mark far out, and the centre too.", "Densities of states are of both spins, and are converged to about 5%, except beside narrow peaks and in dips. Those at the Fermi level are averaged over about 0.1 eV, so beside a steep edge they take in its tail.", "The rest of the states lies in shells that aren't named, such as most elements' outer s, or in no orbital, as between the atoms. Most metals' empty p shells aren't projected on, so their neighbours' counts and shares take in part of that weight.", "The d shell of Y is wide enough to take in part of the neighbours' states, so its weight in the filled states and at the Fermi level can be too high.", "The remaining notes are on the crystal's structure and ground state.", "r²SCAN can give a metal moments that are too large, or that the real one lacks, and can choose the wrong order."], "caution": "The crystal's structure or ground state is in some doubt; see the notes after the results.", "values": {"filled_shells": {"Y 4d": {"electrons_per_atom": 2.0, "centre_eV": -1.76, "lower_mark_eV": -5.9, "upper_mark_eV": -0.3}, "Ga 4s": {"electrons_per_atom": 1.1, "centre_eV": -6.5, "lower_mark_eV": -8.6, "upper_mark_eV": -3.0}, "Ga 4p": {"electrons_per_atom": 2.4, "centre_eV": -2.24, "lower_mark_eV": -5.9, "upper_mark_eV": -0.6}, "Al 3p": {"electrons_per_atom": 2.1, "centre_eV": -3.27, "lower_mark_eV": -7.7, "upper_mark_eV": -0.9}}, "states_at_the_fermi_level_per_eV_per_atom": 0.39, "mean_states_per_eV_per_atom_in_ranges_from_the_fermi_level": {"−1.5 to 0 eV": 0.68, "−0.3 to 0 eV": 0.47, "0 to 0.3 eV": 0.45, "0 to 1.5 eV": 0.49}, "shares_at_the_fermi_level_percent": {"Y 4d": 67, "Ga 4p": 21, "Al 3p": 5, "Ga 4s": 2, "the rest": 5}, "states_at_the_fermi_level_per_eV_per_atom_of_its_element": {"Y 4d": 0.61, "Ga 4s": 0.017, "Ga 4p": 0.2, "Al 3p": 0.15}}, "structure": {"cell": {"a": 10.888, "b": 4.324, "c": 14.156, "beta": 110.13}, "sites": [["Y", "4i", 0.0211, 0, 0.376], ["Y", "4i", 0.1046, 0, 0.9227], ["Y", "4i", 0.2406, 0, 0.224], ["Ga", "4i", 0.3717, 0, 0.4561], ["Ga", "4i", 0.3914, 0, 0.9254], ["Ga", "4i", 0.4678, 0, 0.7707], ["Al", "4i", 0.2617, 0, 0.6045]], "relaxed_in": "r²SCAN", "starting_structure": "a calculated one from the Alexandria database"}, "ground_state": {"method": "r²SCAN", "program": "our DFT code", "energy_above_hull_meV_per_atom": 7, "magnetic_order": "ferromagnetic", "kind_of_order_is_decided_in_this_method": false}, "notes_on_the_results": {"notes": ["Within 1.5 eV of the Fermi level the density of states, per eV and atom and averaged over about 0.1 eV, is highest (0.89) at −0.75 eV. It stays above half of that from −2.38 to −0.12 eV, which reaches beyond those 1.5 eV. Within 1.5 eV of the Fermi level it is lowest (0.35) at +1.30 eV.", "The remaining notes are on the crystal's structure and ground state.", "The magnetic order is undecided, since the lowest states are too close to rank with confidence."]}, "run_times": {"this_property": ["Our DFT code, r²SCAN single point with density of states (14 atoms, 9×9×9 k-mesh, 17×17×17 k-mesh for the density of states, spin-polarised): 8.1 min on 16 vCPUs (AMD EPYC)."]}}